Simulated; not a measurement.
{"formula": "C14H8O2", "space_group": "P2_1/c", "property": "band gap", "method": {"name": "HSE06, without phonons or spin–orbit coupling, but for the values that name the coupling", "program": "dft", "known_error": ""}, "notes": ["Coordinates of k are in the reciprocal axes of the conventional cell."], "values": {"band_gap_eV": 2.7, "gap_type": "indirect", "valence_top_at": "zone-boundary point k = (0.5, 0, 0)", "conduction_bottom_at": "zone-boundary point k = (0, 0.5, 0.5)", "least_direct_gap_eV": 2.93, "least_direct_gap_at": "zone-boundary point k = (0.5, 0, 0)", "band_gap_with_spin_orbit_eV": 2.7}, "structure": {"cell": {"a": 8.788, "b": 3.775, "c": 15.507, "beta": 121.78}, "sites": [["C", "4e", 0.0134, 0.2288, 0.1116], ["C", "4e", 0.0572, 0.5615, 0.484], ["C", "4e", 0.1175, 0.6553, 0.865], ["C", "4e", 0.1968, 0.2299, 0.6737], ["C", "4e", 0.243, 0.5119, 0.55], ["C", "4e", 0.2922, 0.7101, 0.9307], ["C", "4e", 0.3124, 0.1513, 0.1427], ["H", "4e", 0.0772, 0.5221, 0.7944], ["H", "4e", 0.2518, 0.0995, 0.7466], ["H", "4e", 0.3976, 0.6312, 0.9185], ["H", "4e", 0.4559, 0.1882, 0.1909], ["O", "4e", 0.3607, 0.6285, 0.5228]], "relaxed_in": "r²SCAN+rVV10", "starting_structure": "a measured one from the Crystallography Open Database"}, "ground_state": {"method": "r²SCAN+rVV10", "program": "dft", "energy_above_hull_meV_per_atom": 253, "band_gap_eV": 2.08, "magnetic_order": "none"}, "notes_on_the_results": {"notes": ["Spin–orbit coupling doesn't change the gap in r²SCAN on this structure, and so is taken not to change HSE06's.", "The remaining notes are on the crystal's structure and ground state.", "Its volume ends 8% smaller than in the measured structure from which it began. The calculation leaves out thermal and zero-point expansion.", "Another structure of this formula, one from the Materials Project in space group P2_1/c too, made of separate C₁₄H₈O₂ molecules whose atoms are bonded differently, lies 43 meV per atom below the crystal."]}, "run_times": {"this_property": ["HSE06 single point with band energies (48 atoms, 30 k-points, bands at 8 k-points): 33 s on 16 vCPUs (AMD EPYC).", "r²SCAN single point, 2 runs (48 atoms): 7 s (24 k-points) and 8 s (84 k-points) on 16 vCPUs (AMD EPYC).", "r²SCAN single point with band energies, 2 runs (48 atoms, 24 k-points): 10 s (bands at 31 k-points) and 15 s (bands at 73 k-points) on 16 vCPUs (AMD EPYC).", "r²SCAN+SOC single point with band energies (48 atoms, 24 k-points, with a search for the band edges over many further k-points): 13 s on 16 vCPUs (AMD EPYC).", "Together these used 23 vCPU-minutes.", "Of these, the runs added for a study of the band edges with spin–orbit coupling (methods run: r²SCAN, r²SCAN+SOC) used 14 vCPU-minutes.", "A calculation may also rest on runs that weren't added for it."]}}